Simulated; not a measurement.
{"formula": "C4H5LiO2", "space_group": "C2/c", "property": "effective masses", "method": {"name": "r²SCAN+rVV10 without spin–orbit coupling or phonons, as the bare bands' conductivity masses, averaged over each edge's carriers at 300 K", "program": "The DFT code and BoltzTraP2 26.3.1"}, "notes": ["The layers lie in the bc plane.", "A carrier's mass is the harmonic mean over directions.", "The distance to the next band is the least at one k-point, among the states within 0.1 eV of the edge.", "Coordinates of k are in the reciprocal axes of the conventional cell.", "The remaining notes are on the crystal's structure and ground state.", "The gap in r²SCAN+rVV10 is typically 20 to 30% too narrow, by our tests."], "caution": "Some of these results are doubtful; see the notes after them.", "values": {"electron_mass_mₑ": 6.4, "electron_masses_by_direction_mₑ": {"at 12° from [101]": 3.7, "along b": 6.6, "at 22° from c": 24}, "electron_mass_within_layers_mₑ": 8.9, "electron_density_of_states_mass_mₑ": 12, "effective_density_of_conduction_states_at_300_K_per_cm3": 9.9e+20, "conduction_bottom_at": "zone-boundary point k = (0.5, 0.5, 0)", "distance_to_the_next_conduction_band_eV": 0.0, "hole_mass_mₑ": 2.6, "hole_masses_by_direction_mₑ": {"normal to the bc plane": 1.7, "along c": 2.5, "along b": 5.8}, "hole_mass_within_layers_mₑ": 3.5, "hole_density_of_states_mass_mₑ": 2.7, "effective_density_of_valence_states_at_300_K_per_cm3": 1.1e+20, "valence_top_at": "zone-boundary point k = (1, 0, 0)", "distance_to_the_next_valence_band_eV": 0.18}, "structure": {"cell": {"a": 21.005, "b": 5.039, "c": 8.522, "beta": 104.27}, "sites": [["Li", "8f", 0.2459, 0.1477, 0.1474], ["H", "8f", 0.0055, 0.2856, 0.1081], ["H", "8f", 0.0564, 0.0002, 0.1263], ["H", "8f", 0.0678, 0.2726, 0.0041], ["H", "8f", 0.1079, 0.4445, 0.7551], ["H", "8f", 0.1359, -0.0057, 0.3925], ["C", "8f", 0.0557, 0.2162, 0.1173], ["C", "8f", 0.1025, 0.3406, 0.2569], ["C", "8f", 0.1386, 0.2088, 0.3841], ["C", "8f", 0.1839, 0.3442, 0.5214], ["O", "8f", 0.1966, 0.4125, 0.0088], ["O", "8f", 0.2082, 0.2066, 0.6466]], "relaxed_in": "r²SCAN+rVV10", "starting_structure": "a measured one from the Crystallography Open Database"}, "ground_state": {"method": "r²SCAN+rVV10", "program": "dft", "energy_above_hull_meV_per_atom": 129, "magnetic_order": "none"}, "notes_on_the_results": {"notes": ["The remaining notes are on the crystal's structure and ground state.", "Its volume ends 8% smaller than in the measured structure from which it began. The calculation leaves out thermal and zero-point expansion."], "on_the_method": {"known_error": "We have no test on bands as narrow as its electrons', whose masses depend strongly on the functional, and whose real carriers often hop as small polarons, while in our tests the holes' masses of nine semiconductors were 13% off HSE06's."}}, "run_times": {"this_property": ["r²SCAN+rVV10 single point with band energies, 5 runs (48 atoms, 24 k-points): from 8 s (bands at 40 k-points) to 42 s (bands at 320 k-points) on 16 vCPUs (AMD EPYC), summing to 2.1 min.", "BoltzTraP2, band interpolation and Boltzmann transport (48 atoms, 9 bands, 547 irreducible k-points): 6 s on 4 vCPUs (AMD EPYC).", "Together these used 34 vCPU-minutes."]}}